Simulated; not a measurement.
{"formula": "PbTi3O7", "space_group": "P2_1/m", "property": "quasiparticle band gap", "method": {"name": "G₀W₀ from r²SCAN with the DFT code's correction for the incomplete basis, without phonons or spin–orbit coupling, but for the values that name the coupling", "program": "The DFT code, with the basis correction from", "known_error": "In our tests on 28 compounds of Ti, V or Cr, G₀W₀ from r²SCAN with the basis correction and the self-energy's diagonal alone missed 9 measured band gaps by 0.3 eV on average (by 6% in the median) and by 0.9 at worst, and was too wide in 7 and too narrow in 2. It lay from 0.27 eV below to 2.61 eV above the 19 measured optical gaps, which excitons can lower, and differed from them by 32% in the median. Spin–orbit coupling was included in 24 of those tests."}, "notes": ["For the gap with spin–orbit coupling, each band edge is moved as the coupling moves it in r²SCAN.", "Excitons absorb light below this gap: by some tens of meV in a covalent semiconductor, by up to several tenths of an eV in an oxide, and by 1 to 4 eV where molecular ions or separate groups, such as NO₂⁻ or VO₄³⁻, hold them.", "Coordinates of k are in the reciprocal axes of the conventional cell."], "values": {"band_gap_eV": 3.52, "gap_type": "indirect", "valence_top_at": "near k = (0.5, 0.45, −0.5)", "conduction_bottom_at": "zone-boundary point k = (0, 0, 0.5)", "least_direct_gap_eV": 3.9, "least_direct_gap_at": "zone-boundary point k = (0, 0, 0.5)", "numerical_error_eV": 0.25, "quasiparticle_weight_at_valence_top": 0.75, "quasiparticle_weight_at_conduction_bottom": 0.73, "gap_between_the_same_states_in_r²SCAN_eV": 2.36, "gap_between_the_same_states_with_bare_exchange_eV": 13.8, "band_gap_with_spin_orbit_eV": 3.54, "least_direct_gap_with_spin_orbit_eV": 3.9}, "structure": {"cell": {"a": 6.608, "b": 3.805, "c": 10.756, "beta": 98.2}, "sites": [["Pb", "2e", 0.0043, 0.25, 0.1503], ["Ti", "2e", 0.2537, 0.25, 0.6553], ["Ti", "2e", 0.5516, 0.25, 0.8986], ["Ti", "2e", 0.6942, 0.25, 0.5653], ["O", "2e", 0.2505, 0.25, 0.8237], ["O", "2e", 0.3556, 0.25, 0.4788], ["O", "2e", 0.4739, 0.25, 0.0732], ["O", "2e", 0.566, 0.25, 0.7143], ["O", "2e", 0.7444, 0.25, 0.383], ["O", "2e", 0.8324, 0.25, 0.9443], ["O", "2e", 0.9552, 0.25, 0.6291]], "relaxed_in": "r²SCAN", "starting_structure": "a calculated one from the Materials Project"}, "ground_state": {"method": "r²SCAN", "program": "dft", "energy_above_hull_meV_per_atom": 0, "band_gap_eV": 2.36, "band_gap_with_spin_orbit_eV": 2.37, "magnetic_order": "none"}, "notes_on_the_results": {"notes": ["On 30 k-points, with the screening and the empty bands cut off at 100 eV, G₀W₀'s gap is an unconverged 3.62 eV between the final edge states. Extrapolating the mesh, from 12 and 30 points, changes that by +0.01 eV. The DFT code's own correction for the incomplete basis, taken from two further runs on that finer mesh, one without it and one with it and with the program's own choice of bands and screening cutoff, changes it by −0.11 eV. An edge lies between the mesh's points, where the correction is interpolated. The numerical error is about ±0.25 eV, mostly from the basis. The basis's share of that error isn't measured for this crystal, but is taken as 40% of the correction, and at least 0.25 eV.", "The compact d levels of Ti converge very slowly with the basis in GW, so where they form a band edge, the gap rests on the DFT code's correction for that basis, and may be off by a few tenths of an eV. Its accuracy isn't established for Ti, where the error may be larger.", "Spin–orbit coupling changes r²SCAN's gap by under 0.02 eV.", "As is usual, this G₀W₀ takes only the self-energy's diagonal, and linearises the quasiparticle equation. The weights Z are from the runs without the basis correction.", "The DFT code gives the quasiparticle levels and their correction for the basis, and our own scripts extrapolate them in k-points and interpolate them onto a denser mesh of k-points."]}, "run_times": {"this_property": ["G₀W₀@r²SCAN quasiparticle energies with their ground state (22 atoms, 12 k-points, 700 bands, 100 eV screening cutoff): 60 s on 4 vCPUs (AMD EPYC).", "G₀W₀@r²SCAN quasiparticle energies with their ground state (22 atoms, 30 k-points, 700 bands, 100 eV screening cutoff): 47 s on 16 vCPUs (AMD EPYC).", "r²SCAN single point with band energies, 2 runs (22 atoms, 36 k-points): 13 s (bands at 4 k-points) and 17 s (bands at 14 k-points) on 4 vCPUs (AMD EPYC).", "G₀W₀@r²SCAN quasiparticle energies without the basis correction, with their ground state (22 atoms, 30 k-points, 700 bands, 100 eV screening cutoff): 5.1 min on 4 vCPUs (Intel Xeon).", "G₀W₀@r²SCAN quasiparticle energies with the basis correction, with their ground state (22 atoms, 30 k-points, 503 bands, 100 eV screening cutoff): 6.4 min on 4 vCPUs (Intel Xeon).", "r²SCAN+SOC single point with band energies (22 atoms, 36 k-points, with a search for the band edges over many further k-points): 26 s on 16 vCPUs (AMD EPYC).", "Together these used 71 vCPU-minutes."]}}